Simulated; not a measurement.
{"material": "amorphous Zr₆₅Ta₃₅ oxide", "nominal_atomic_percent": {"O": 68.5, "Ta": 11.02, "Zr": 20.47}, "how_its_cells_were_made": "The learned potential PET-MAD-S 1.6 cooled 6 melts of about 100 atoms (starting temperature 4200 to 4500 K) at 93 to 98 K/ps, with its pressure corrected to DFT's, to 45% of their starting temperature, and then to 300 K in a few ps. VASP, in r²SCAN+rVV10 without spin, then relaxed each glass's atoms and volume at 0 K. Springs kept the hot anions from pairing. So fast a quench leaves more disorder than a real glass has, and the composition may really crystallise or unmix.", "cell": "Number 4 of 6. One cell's values scatter about the glass's.", "atoms_in_the_cell": {"O": 67, "Ta": 10, "Zr": 21}, "structure": {"method": "A learned potential's quench, last relaxed in r²SCAN+rVV10 by our DFT code.", "cubic_cell_side_angstrom": 10.607, "positions_angstrom": {"O": [[0.43, 2.06, 4.34], [10.45, 7.83, 2.08], [4.51, 5.83, 7.67], [3.13, 1.67, 3.63], [6.43, 1.13, 8.5], [8.91, 3.89, 5.21], [4.72, 2.88, 0.31], [6.41, 3.39, 2.81], [6.75, 4.72, 0.19], [9.9, 7.73, 7.9], [8.56, 8.56, 3.92], [9.67, 0.9, 9.14], [1.98, 6.74, 3.03], [6.1, 6.2, 3.18], [5.62, 7.11, 9.94], [7.39, 6.1, 8.18], [8.36, 3.66, 9.1], [5.0, 7.71, 5.16], [4.33, 4.8, 5.07], [1.35, 4.38, 9.29], [4.1, 3.42, 8.67], [4.19, 7.6, 1.96], [5.69, 1.09, 2.23], [9.75, 10.06, 6.88], [8.73, 5.69, 2.65], [1.56, 6.89, 10.34], [7.4, 7.16, 1.0], [10.55, 10.13, 4.41], [0.14, 5.0, 1.5], [1.16, 8.2, 5.73], [6.95, 5.55, 5.74], [4.21, 4.84, 2.38], [8.5, 0.18, 2.08], [0.86, 9.68, 0.13], [2.45, 9.56, 2.73], [3.73, 5.38, 10.48], [7.4, 2.13, 0.28], [5.76, 9.96, 0.01], [8.79, 8.81, 10.33], [0.83, 1.03, 2.02], [3.3, 8.84, 10.57], [7.73, 0.48, 5.16], [10.17, 3.01, 0.28], [2.49, 10.55, 5.51], [8.44, 2.16, 6.97], [0.36, 2.28, 6.87], [4.78, 10.16, 3.97], [7.53, 8.23, 6.08], [3.43, 0.64, 0.97], [8.9, 3.07, 2.49], [9.3, 6.11, 10.01], [3.55, 2.32, 6.4], [2.39, 3.24, 1.38], [4.44, 8.48, 7.87], [10.09, 6.34, 4.9], [1.5, 9.86, 8.32], [0.94, 4.44, 3.77], [3.81, 0.23, 8.79], [6.5, 9.05, 2.53], [6.93, 8.68, 8.44], [2.07, 4.68, 6.58], [10.1, 4.75, 7.48], [6.23, 3.39, 7.31], [1.79, 1.9, 9.65], [2.14, 7.12, 7.91], [5.45, 10.57, 6.46], [5.69, 2.14, 5.04]], "Ta": [[0.09, 6.13, 3.09], [4.1, 0.96, 5.18], [7.49, 1.74, 2.03], [6.69, 1.54, 6.53], [2.39, 0.14, 10.1], [2.86, 3.63, 10.15], [1.45, 0.31, 3.6], [3.83, 4.21, 6.78], [5.53, 10.03, 8.82], [7.65, 7.32, 9.71]], "Zr": [[2.48, 8.94, 6.89], [9.74, 1.05, 5.7], [9.74, 8.32, 5.67], [8.07, 4.45, 7.08], [4.07, 6.36, 3.79], [10.13, 9.64, 8.96], [6.62, 9.23, 4.56], [8.47, 8.75, 1.91], [0.43, 6.24, 8.72], [0.38, 3.96, 5.67], [4.65, 9.75, 1.83], [10.3, 2.7, 8.87], [0.46, 3.02, 2.25], [8.86, 4.5, 0.61], [7.46, 4.79, 3.87], [5.51, 6.04, 1.17], [6.22, 3.12, 9.5], [4.37, 2.78, 2.27], [1.84, 8.06, 1.35], [6.03, 7.14, 6.92], [3.57, 7.07, 9.35]]}}, "density": {"method": "The volume that VASP's r²SCAN+rVV10 gave after the learned potential's quench.", "known_error": "It was 4% from the measured density (root mean square) in 45 oxide glasses and dense films.", "g_per_cm3": 6.68}, "thermal_conductivity": {"method": "Calculated by the harmonic theory of Allen and Feldman, in r²SCAN+rVV10 without spin, by our plane-wave PAW DFT code. That relaxed the cell's atoms again at its volume, to 0.003 eV/Å, and found its force constants by perturbation theory, at 500 eV and Γ. They were interpolated to 4×4×4 wavevectors, with the long-ranged forces of the Born charges. A mode's diffusivity sums its couplings to the others by the heat flux, and we gave that sum's delta function a Gaussian's standard deviation of 1.2 meV, which is four spacings of the lower half of the modes. The modes have Bose–Einstein statistics, and the structure is frozen at every temperature. Anharmonicity, the long free paths of sound waves, any electrons' heat and a film's interfaces are left out.", "known_error": "It usually reads low, and it failed its check on films. For about 55 bulk oxide glasses at room temperature, it gave a median 0.8 of the measured value, and 0.65 to 1.1 for eight in ten. About a quarter of those were measured as diffusivities, which we multiplied by our own heat capacities. For 19 oxide and nitride films the median was 0.8 too, but that range was 0.5 to 1.6, and it predicted the changes between one laboratory's films no better than assuming none. In–Zn and In–Ga–Zn oxides read 0.45 to 0.75, and no oxide of Hf or Zr could be checked. Other temperatures are nearly unchecked, and the cold values can be much lower still, as Si₃N₄'s was at 100 K.", "at_300_k_w_per_m_k": 0.951, "along_x_y_and_z_at_300_k_w_per_m_k": [0.939, 0.916, 0.998], "by_temperature_w_per_m_k": {"100 K": 0.449, "150 K": 0.64, "200 K": 0.781, "250 K": 0.88, "300 K": 0.951, "400 K": 1.04, "500 K": 1.09, "600 K": 1.12}}, "dielectric_response": {"method": "Perturbation theory in r²SCAN+rVV10 by our DFT code, on a shifted 2×2×2 mesh, with the ions' part from the harmonic modes at Γ. One soft mode can dominate that part in a cell.", "known_error": "These weren't themselves checked against measurements. In 356 oxide cells both constants were a median 2% above those of a method in VASP, whose static constant erred by about 25% against measured oxides. That one was 1.6 to 1.8 times too high for five of nine films with much La or Zr, and only 0.4 to 0.6 of the four highest measured constants, those of Nb₂O₅, SrTa₂O₆, LaLuO₃ and a bismuth borate.", "electronic_dielectric_constant": 4.85, "static_dielectric_constant": 25.2, "mean_born_charges_e": {"O": -2.61, "Ta": 6.06, "Zr": 5.43}}, "run_times": ["r²SCAN+rVV10 relaxation, perturbation theory with a field and Allen–Feldman sums in our DFT code (98 atoms): 535 s on 16 vCPUs (AMD EPYC)."]}